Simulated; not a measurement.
{"property": "formation energy and charge levels of a defect in a 2D semiconductor or insulator", "host": "monolayer GaSe (GaSe type)", "formula": "GaSe", "defect": "N on a site of Se", "symbol": "N_Se", "series": ["Atoms on a site of Se, in monolayer GaSe, with what is put in changing", "Monolayers with N on the site of an anion, with the host changing"], "method": "Plane-wave PAW DFT in our DFT code, on a free-standing monolayer that repeats only in its plane, with no symmetry and no vibrations. r²SCAN+rVV10 made 60 rough relaxations in a cell of 48 sites at one k-point, from different sites, remade bonds, random moves and net spins, and from the lowest neutral shapes among 120 relaxations in the learned potential PET-MAD and in another. r²SCAN+rVV10 relaxed the lowest few at each charge in the main cell of 144 sites at Γ, and HSE06, which has no dispersion here, relaxed the lowest few of those, and each charge's shape at the next. r²SCAN+rVV10 also tried HSE06's lowest. rev-vdW-DF2 relaxed only r²SCAN+rVV10's lowest, or failing that HSE06's. Each of these three functionals has its own lattice, which is held. Forces were brought under 0.025 eV/Å. The charges from −2 to +2 were tried. The screened hybrid is a single point on HSE06's structure. It is r²SCAN with a share of exact exchange that follows the sheet's calculated screening, from 13% at short range to 100% at long range. Spin–orbit coupling is only in the values that name it, which are single points with any moment along the normal. Each listed charge's lowest state in the main cell was tested by our DFT code's search for lower electronic states. A charged cell is corrected to a lone defect by our own form of the dielectric-slab correction (after Komsa and others, Phys. Rev. X 4, 031044), with r²SCAN+rVV10's static polarisabilities and the far atoms' potentials.", "lab_check_and_known_error": "This kind missed its lab check for levels, sites and ionisation energies, and passed it for the type of doping. The levels were measured by tunnelling in Mo and W dichalcogenides on substrates, while these sheets are free, and are themselves uncertain by 0.1 to 0.35 eV. With spin–orbit shifts added, HSE06's one-electron levels missed 21 measured depths by 0.30 eV on average (14% of the gap, against a mark of 10%), mostly by being shallower, and ordered 87% of clearly different pairs rightly. Its charge transition levels missed 12 by 0.29 eV (15%), the screened hybrid's by 0.27 (14%), and both ordered only 55% rightly. HSE06 had the measured type of doping in 24 of 26 cases, and the site, shape or spin in 10 of 14, some of them measured on thicker crystals, and two hosts' ionisation energies missed by 3% on average. Before doubtful measurements were set aside those were 25 of 29, 10 of 15 and, for three hosts, 6%. No formation energy was checked against a measurement. In r²SCAN+rVV10, and mostly in Mo and W dichalcogenides, a cell about twice as large moved formation energies and levels by 0.02 eV on average (under 1% of the mean energy or gap), though a shallow carrier's can move by 0.2. In that functional VASP repeated 49 formation energies to 0.02 eV on average (0.7% of their mean size), and 99 levels to under 0.01 eV (0.3% of the gap). In 59 cases from across this kind, a search with three times the starts found an HSE06 state that was over 0.1 eV lower (4% of a typical gap) at 10 of 195 charges, by up to 0.85 eV, though at none in a Mo or W dichalcogenide.", "definitions": "A defect counts as named while its guests stay near their sites and no other atom leaves its own by most of a bond. Other defects of the same atoms, such as swaps, weren't searched in full. Charge transition levels are thermodynamic, between the lowest shapes and spins found at each charge, and include the weakly screened energy of charging a sheet in vacuum. Of the band gaps, only the screened hybrid's and G₀W₀'s have that energy too, so a level just beyond another method's edge (a negative depth) can be inside a free sheet's gap. The screened hybrid's depths can be a few tenths of an eV too large, as its gap is mostly wider than G₀W₀'s and lacks spin–orbit coupling. A substrate or a dielectric would narrow the gap, and make donors and acceptors shallower. A carrier spreads over the cell if its mean weight on the outer half of the atoms is over 60% of that on all. A charge that is only such a carrier isn't counted, and a method that doesn't hold a charge has no value for its levels. A defect that is positive at mid-gap acts as a donor, and one that is negative as an acceptor, while a neutral one may still be a deep trap. There two charges are given where a level lies within 0.1 eV, and a neutral defect's spread carrier counts as given up. The screening length is 2π times the in-plane polarisability. One-electron levels are Kohn–Sham eigenvalues above that method's valence band, aligned by the far atoms with no charge correction. They're among the ten bands on either side of the last filled one, less those that spread over the cell. Without spin or spin–orbit coupling each holds two electrons. HSE06's solid reservoirs have r²SCAN+rVV10's cells, which are scaled to its own minimum unless they hold layers, chains or molecules. In a limit that is rich in one of the host's elements, the monolayer sets the other's, and no further compound is considered. A method in which the monolayer is unstable against its elements has no such limits. Heights count from the bent sheet, and nearest atoms are in Å from the defect's middle, with z along the normal. Moments are Hirshfeld's. A small v is a vacancy.", "notes": ["At the charge +2, r²SCAN+rVV10 didn't hold a further hole at the defect.", "At the charge -2, r²SCAN+rVV10 didn't hold a further electron at the defect.", "In the screened hybrid the charge +1 is stable over less than 0.15 eV, which is within the method's error."], "host_values": {"lattice_constants_Å": {"HSE06": [3.776], "r²SCAN+rVV10": [3.751], "rev-vdW-DF2": [3.793]}, "bonds_in_HSE06_Å": {"Ga–Ga": [2.46], "Ga–Se": [2.47]}, "band_gap_eV": {"HSE06": 2.85, "screened hybrid": 3.74, "r²SCAN+rVV10": 2.59, "rev-vdW-DF2": 1.86, "r²SCAN+rVV10 with spin–orbit coupling": 2.57, "G₀W₀ from r²SCAN, on HSE06's structure": 3.68}, "valence_band_from_the_vacuum_eV": {"HSE06": -6.31, "screened hybrid": -6.79, "r²SCAN+rVV10": -6.08, "rev-vdW-DF2": -6.02, "r²SCAN+rVV10 with spin–orbit coupling": -6.06}, "static_screening_length_in_r²SCAN+rVV10_Å": 37.5, "carriers_trapped_by_the_perfect_sheet": {"about": "In the same cells and methods, the sheet with no defect was searched for a pair of holes or of electrons that traps itself, from joined atoms and broken bonds, and in HSE06 for a single carrier, from a few distortions. A positive depth means that they are lower trapped than in the band, and a negative one that the state is metastable. No barrier to trapping was calculated, and none of this was checked against a measurement.", "states": [{"carriers": "two electrons", "structure_in_HSE06": "One Ga lies 0.44 Å inwards and 0.91 Å sideways from a site of Ga, with 2 Ga at 2.42 and 2.65 Å and 2 Se at 2.49 Å. From it, that site's other neighbours are 1 Se at 3.48 Å. One Ga lies 0.45 Å inwards and 0.92 Å sideways from a site of Ga, with 2 Ga at 2.42 and 2.65 Å and 2 Se at 2.48 and 2.50 Å. From it, that site's other neighbours are 1 Se at 3.50 Å. Those two sites are 4.51 Å apart.", "transition": "(0/-2)", "below_the_conduction_band_eV": {"HSE06": -0.55, "screened hybrid": -0.11, "r²SCAN+rVV10": -0.57}}, {"carriers": "a hole", "structure_in_HSE06": "No bond is made or broken. The largest moment is 0.08 μB, on Se.", "transition": "(+1/0)", "above_the_valence_band_eV": {"HSE06": -0.27, "screened hybrid": 0.17}}, {"carriers": "two holes", "structure_in_HSE06": "Of the host's atoms, these have drawn apart: Ga–Ga from 2.46 to 4.26 Å.", "transition": "(+2/0)", "above_the_valence_band_eV": {"HSE06": -0.57, "screened hybrid": -0.21, "r²SCAN+rVV10": -0.91}}]}, "formation_energy_eV_per_formula_unit": {"HSE06": -1.42, "r²SCAN+rVV10": -1.26, "rev-vdW-DF2": -1.06}}, "formation_energy_when_neutral_eV": {"from N₂ gas and solid Se (P3_121)": {"HSE06": 2.63, "r²SCAN+rVV10": 2.16, "rev-vdW-DF2": 2.07}, "on the two limits": "They are lower bounds, since a guest's own compounds with the host's elements may form first, which can raise them by several eV.", "Ga-rich, with N from N₂ gas": {"HSE06": 1.21, "r²SCAN+rVV10": 0.9, "rev-vdW-DF2": 1.01}, "Se-rich, with N from N₂ gas": {"HSE06": 2.63, "r²SCAN+rVV10": 2.16, "rev-vdW-DF2": 2.07}}, "charge_with_the_Fermi_level_at_mid_gap": {"HSE06": "-1", "screened hybrid": "-1", "r²SCAN+rVV10": "-1", "rev-vdW-DF2": "0 or -1"}, "charges_stable_within_the_gap": {"HSE06": [0, -1], "screened hybrid": [1, 0, -1]}, "charge_transition_levels": [{"transition": "(+1/0)", "from_the_vacuum_eV": {"HSE06": -6.45, "screened hybrid": -6.51, "r²SCAN+rVV10": -6.25, "rev-vdW-DF2": -6.16, "r²SCAN+rVV10 with spin–orbit coupling": -6.24}, "above_the_valence_band_eV": {"HSE06": -0.14, "screened hybrid": 0.28, "r²SCAN+rVV10": -0.17, "rev-vdW-DF2": -0.14, "r²SCAN+rVV10 with spin–orbit coupling": -0.19}, "below_the_conduction_band_eV": {"HSE06": 2.99, "screened hybrid": 3.45, "r²SCAN+rVV10": 2.76, "rev-vdW-DF2": 2.01, "r²SCAN+rVV10 with spin–orbit coupling": 2.75}, "notes_on_the_results": {"caution": ["In HSE06 and the screened hybrid the perfect sheet's own level for trapped holes is deeper than this one or within 0.2 eV of it, so in this step the defect holds them little better, if at all."]}}, {"transition": "(0/-1)", "from_the_vacuum_eV": {"HSE06": -5.15, "screened hybrid": -5.17, "r²SCAN+rVV10": -5.06, "rev-vdW-DF2": -5.12, "r²SCAN+rVV10 with spin–orbit coupling": -5.06}, "above_the_valence_band_eV": {"HSE06": 1.16, "screened hybrid": 1.62, "r²SCAN+rVV10": 1.02, "rev-vdW-DF2": 0.9, "r²SCAN+rVV10 with spin–orbit coupling": 1.0}, "below_the_conduction_band_eV": {"HSE06": 1.68, "screened hybrid": 2.11, "r²SCAN+rVV10": 1.57, "rev-vdW-DF2": 0.97, "r²SCAN+rVV10 with spin–orbit coupling": 1.57}}], "agreement_of_the_methods": "HSE06, r²SCAN+rVV10 and rev-vdW-DF2 agree on the sign of the formation energy from the elements, and span 0.56 eV, or 21% of the largest. HSE06, screened hybrid, r²SCAN+rVV10 and rev-vdW-DF2 agree on its charge at mid-gap, though a level lies close to there. From the vacuum, the 4 functionals' (+1/0) levels span 0.35 eV, or 12% of HSE06's gap. From the vacuum, the 4 functionals' (0/-1) levels span 0.11 eV, or 4% of HSE06's gap.", "states": [{"charge": 1, "method": "HSE06", "net_spin_μB": 0, "structure": "One N lies 0.75 Å inwards from a site of Se, with 3 Ga at 1.91 Å. Around a taken site of Se, Ga–Ga has closed from 3.78 to 3.24 Å (×3).", "Bader_charges_e": ["N -1.42"], "one_electron_levels_in_the_gap_eV": {"HSE06": ["0.45: empty, 50% on Se, 33% on Ga, 17% on N"], "r²SCAN+rVV10 with spin–orbit coupling": ["0.23 (×2): empty"]}, "charge_correction_eV": 0.73, "nearest_atoms": ["N 0.00 0.00 1.57", "Ga 1.62 0.94 1.19", "Ga 0.00 -1.87 1.19", "Ga -1.62 0.94 1.19", "Ga 0.00 -2.20 -1.33", "Ga -1.90 1.10 -1.33", "Ga 1.90 1.10 -1.33", "Se -1.83 3.17 2.25", "Se 1.83 -3.17 2.25", "Se 3.66 0.00 2.25", "Se -3.66 0.00 2.25", "Se 1.83 3.17 2.25", "Se -1.83 -3.17 2.25"]}, {"charge": 0, "method": "HSE06", "net_spin_μB": 1, "structure": "One N lies 0.72 Å inwards from a site of Se, with 3 Ga at 1.94 Å. Around a taken site of Se, Ga–Ga has closed from 3.78 to 3.27 Å (×3).", "largest_moments_μB": ["N 0.50"], "Bader_charges_e": ["N -1.34"], "one_electron_levels_in_the_gap_eV": {"HSE06": ["0.01 (×2): up, filled, 64% on Se, 36% on Ga", "0.05: up, filled, 60% on Se, 35% on Ga, 6% on N", "0.04 (×2): down, filled, 63% on Se, 37% on Ga", "1.09: down, empty, 41% on N, 31% on Se, 28% on Ga"], "r²SCAN+rVV10 with spin–orbit coupling": ["0.02 (×4): filled", "0.11: filled", "0.66: empty"]}, "nearest_atoms": ["N 0.00 0.00 1.59", "Ga 0.00 -1.89 1.15", "Ga -1.64 0.95 1.15", "Ga 1.64 0.95 1.15", "Ga 0.00 -2.14 -1.33", "Ga -1.85 1.07 -1.33", "Ga 1.85 1.07 -1.33", "Se -1.83 3.16 2.29", "Se 1.82 -3.16 2.29", "Se 3.65 0.00 2.29", "Se 1.83 3.16 2.29", "Se -1.82 -3.16 2.29", "Se -3.65 0.00 2.29"]}, {"charge": -1, "method": "HSE06", "net_spin_μB": 0, "structure": "One N lies 0.58 Å inwards from a site of Se, with 3 Ga at 1.90 Å. Around a taken site of Se, Ga–Ga has closed from 3.78 to 3.14 Å (×3).", "Bader_charges_e": ["N -1.56"], "one_electron_levels_in_the_gap_eV": {"HSE06": ["0.11 (×2): filled, 62% on Se, 37% on Ga", "0.59: filled, 42% on Se, 31% on Ga, 28% on N"], "r²SCAN+rVV10 with spin–orbit coupling": ["0.11 (×4): filled", "0.66 (×2): filled"]}, "charge_correction_eV": 0.74, "nearest_atoms": ["N 0.00 0.00 1.74", "Ga 0.00 -1.82 1.18", "Ga -1.57 0.91 1.18", "Ga 1.57 0.91 1.18", "Se -1.82 3.17 2.32", "Se 1.83 -3.16 2.32", "Se 3.66 0.00 2.32", "Se 1.83 3.17 2.32", "Se -1.83 -3.17 2.32", "Se -3.65 0.00 2.32", "Ga -1.84 1.06 -1.27", "Ga 0.00 -2.13 -1.27", "Ga 1.84 1.06 -1.27"]}], "run_times": ["r²SCAN+rVV10 single point in our DFT code (48 atoms): 17 s on 4 vCPUs (AMD EPYC).", "r²SCAN+rVV10 rough relaxations of the search, up to eight in turn, in our DFT code, 14 runs (48 atoms): 57 to 1,821 s each on 4 vCPUs (AMD EPYC, Intel Xeon).", "relaxations with a learned potential, and not DFT (48 atoms): 11 s on one shared H100.", "relaxations with the learned potential PET-MAD, and not DFT (48 atoms): 90 s on 16 vCPUs (AMD EPYC).", "r²SCAN+rVV10 single point in our DFT code, 5 runs (144 atoms): 67 to 231 s each on 16 vCPUs (AMD EPYC).", "r²SCAN+rVV10 relaxation in our DFT code, in which at least one calculation stopped for want of memory (144 atoms): 411 s on 16 vCPUs (AMD EPYC).", "r²SCAN+rVV10 relaxation in our DFT code (144 atoms): 342 s on 60 vCPUs (Intel Xeon).", "r²SCAN+rVV10 relaxation in our DFT code, 4 runs (144 atoms): 143 to 940 s each on 16 vCPUs (AMD EPYC, Intel Xeon).", "HSE06 single point in our DFT code (144 atoms): 18 s on one H200.", "HSE06 relaxation in our DFT code, 4 runs (144 atoms): 17 to 29 s each on one H200.", "HSE06 search for a lower electronic state in our DFT code, 3 runs (144 atoms): 60 to 114 s each on one H200.", "r²SCAN+rVV10 search for a lower electronic state in our DFT code, in which at least one calculation stopped for want of memory (144 atoms): 250 s on 16 vCPUs (AMD EPYC).", "r²SCAN+rVV10 search for a lower electronic state in our DFT code (144 atoms): 25 s on one H200.", "screened hybrid single point in our DFT code (144 atoms): 58 s on one H200.", "screened hybrid single point with a search for a lower electronic state in our DFT code, 3 runs (144 atoms): 77 to 198 s each on one H200.", "rev-vdW-DF2 single point in our DFT code (144 atoms): 75 s on 16 vCPUs (AMD EPYC).", "rev-vdW-DF2 relaxation with a search for a lower electronic state in our DFT code, 3 runs (144 atoms): 105 to 498 s each on 16 vCPUs (AMD EPYC, Intel Xeon).", "r²SCAN+rVV10 spin–orbit single point in our DFT code (144 atoms): 21 s on one H200.", "r²SCAN+rVV10 spin–orbit single point with a search for a lower electronic state in our DFT code, 3 runs (144 atoms): 19 to 55 s each on one H200.", "r²SCAN+rVV10 search for a lower electronic state in our DFT code, 2 runs (144 atoms): 324 to 544 s each on 16 vCPUs (AMD EPYC)."]}